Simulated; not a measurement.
{"material": "P-42₁c Pd₄S(100) on I4/mcm CuAl₂(211)", "family": "joints between two conductors", "design": {"substrate": "CuAl2", "film": "Pd4S", "fit": 1}, "method": "One abrupt interface between two stoichiometric slabs in vacuum, at 0 K, with the film strained to the substrate. Indices are on the axes of each space group's standard setting. Each crystal was relaxed beforehand in r²SCAN+rVV10 in VASP. The learned potential PET-MAD ranked its faces and endings, and with D3 chose the arrangement, and but for magnetic metals and some other magnets set the film's thinning and inner displacements and each slab's far face, which DFT holds as they are. r²SCAN+rVV10 in our DFT code (PAW, 480 eV, dipole correction) relaxed up to 6 Å on each side of the interface, and the same atoms of each slab alone, for up to three pairs of endings. The values are those of the pair with the highest work of separation less the cost of its two cuts, which is the potential's less what the bare slabs gain in DFT.", "check_against_measurements": {"summary": "The works were compared with published values for 30 pairs. The 6 pairs of solid elements, whose values rest on estimated surface energies, were 0.27 J/m² off (root mean square), but the 24 of a metal on a carbide, nitride or boride, mostly measured as liquid drops and then raised by 28% (the median by which the solid metals' calculated surface energies exceed their liquids' measured surface tensions), were 1.3 J/m² too high on average, and their differences hardly beat predicting none (1.15 against 1.26 J/m²). The work functions of 41 faces, nearly all of elements, were 0.31 eV off, and 0.11 eV too low on average. Works between other compounds, and the distance, are unchecked. About a fifth of the library was added after this comparison: most of its magnets, ordered alloys and semimetals, every crystal of over 24 atoms, and those with Pr, Nd or a noble gas.", "properties": {"work of separation": {"bar": "missed, with an error in a change of 1.18 J/m², against a bar of 0.45 and 1.44 for predicting no change", "least_change_taken_as_resolved": "1.45 J/m²"}, "contact potential": {"bar": "missed, with an error in a change of 0.41 eV, against a bar of 0.30 and 0.82 for predicting no change", "least_change_taken_as_resolved": "0.45 eV"}}}, "warnings": ["Nothing tests how far the two crystals would react in time, or whether this interface could be grown. Other faces, endings or oxygen contents can give very different values."], "caution": "Some of these results are doubtful; see the notes after them.", "substrate": {"formula": "CuAl2", "space_group": "I4/mcm", "lattice_lengths_A": [5.99, 5.99, 4.791], "face": "(211)", "cells_in_the_ending": 1, "outer_planes_before_relaxing": "CuAl, Al₂ at 0.6 Å, CuAl at 1.1 Å, CuAl at 2.4 Å", "on_the_relaxed_bare_face": "each element's outermost atom lies at a depth of 0.0 Å for Cu and 0.4 Å for Al", "bare_work_function_eV": 4.23}, "film": {"formula": "Pd4S", "space_group": "P-42_1c", "lattice_lengths_A": [5.136, 5.136, 5.599], "face": "(100)", "cells_in_the_ending": 1, "outer_planes_before_relaxing": "Pd, Pd₂ at 0.5 Å, Pd at 1.1 Å, S at 1.8 Å", "on_the_relaxed_bare_face": "each element's outermost atom lies at a depth of 0.0 Å for Pd and 1.1 Å for S", "note": "The lattice lengths are the unstrained crystal's, and the bare levels the strained film's.", "bare_work_function_eV": 5.01}, "fit": "5 cells of Pd₄S(100) on 4 of CuAl₂(211), with [011] along [01-1], in 147.0 Å² and 245 atoms; the film is strained by +4.3% and −2.0% in the plane and −0.9% along its normal", "values": {"work_of_separation_J_per_m2": 4.15, "shortest_distance_across_A": 2.35, "contact_potential_eV": 0.77}, "standard_errors": {}, "definitions": {"work_of_separation_J_per_m2": "The energy to part the interface into two relaxed slabs, with the film still strained.", "shortest_distance_across_A": "The shortest distance between an atom of the substrate and one of the film.", "contact_potential_eV": "The film's work function less the substrate's, on the bare faces that join."}, "search": ["the learned potential PET-MAD, with D3's dispersion, relaxed 32 placings of 2 pairs of endings, and has a work of separation of 4.16 J/m² for this one", "CuAl₂ ends, before relaxing and in one cell of its face, in CuAl, Al₂ at 0.6 Å, CuAl at 1.1 Å, CuAl at 2.4 Å", "Pd₄S ends, before relaxing and in one cell of its face, in Pd, Pd₂ at 0.5 Å, Pd at 1.1 Å, S at 1.8 Å"], "other_endings": ["in the same DFT with Pd₄S ending in S, Pd at 0.8 Å, Pd₂ at 1.3 Å, Pd at 1.8 Å, which ranks 1.17 J/m² behind: contact potential +1.26 eV and work of separation 2.96 J/m², with a bare work function of 5.49 eV for Pd₄S and S–Al nearest across (its joined cell's furthest atom, of Pd, moved 2.55 Å; less sure, for a rearranged joined cell, the start of a reaction or of mixing and a slab that may have changed form)"], "bonding": "shortest distance across 2.35 Å (Pd–Al, the film's atom first); contacts within 1.17 times their covalent radii and 0.7 Å of both atoms' shortest: Pd–Al 36.0 per nm² at 2.35–3.01 Å, Pd–Cu 13.6 per nm² at 2.45–3.12 Å", "structure": {"cell_A": [[-1.328, 7.555, 0.0], [-19.464, 0.0, 0.0], [0.0, 0.0, 38.4]], "symbols": "Cu Al Al Al Al Cu Cu Al Al Al Al Cu Cu Al Al Al Al Cu Cu Al Al Al Al Cu Cu Al Al Al Al Cu Cu Al Al Al Al Cu Cu Al Al Al Al Cu Cu Al Al Al Al Cu Cu Al Al Al Al Cu Cu Al Al Al Al Cu Cu Al Al Al Al Cu Cu Al Al Al Al Cu Cu Al Al Al Al Cu Cu Al Al Al Al Cu Cu Al Al Al Al Cu Cu Al Al Al Al Cu Cu Al Al Al Al Cu Cu Al Al Al Al Cu Cu Al Al Al Al Cu Cu Al Al Al Al Cu S Pd Pd Pd Pd S Pd Pd Pd Pd S Pd Pd Pd Pd S Pd Pd Pd Pd S Pd Pd Pd Pd S Pd Pd Pd Pd S Pd Pd Pd Pd S Pd Pd Pd Pd S Pd Pd Pd Pd S Pd Pd Pd Pd S Pd Pd Pd Pd S Pd Pd Pd Pd S Pd Pd Pd Pd S Pd Pd Pd Pd S Pd Pd Pd Pd S Pd Pd Pd Pd S Pd Pd Pd Pd S Pd Pd Pd Pd S Pd Pd Pd Pd S Pd Pd Pd Pd S Pd Pd Pd Pd S Pd Pd Pd Pd S Pd Pd Pd Pd S Pd Pd Pd Pd S Pd Pd Pd Pd", "substrate_atoms": 120, "positions_from_the_learned_potential_A": [[-12.68, 7.14, 7.55], [-13.79, 3.02, 7.92], [-11.63, 5.01, 8.11], [-13.82, 0.11, 8.0], [-11.38, 1.86, 8.33], [-14.06, 5.42, 8.55], [-10.4, 3.69, 9.82], [-12.89, 7.13, 10.05], [-14.05, 1.49, 10.35], [-12.86, 4.08, 10.47], [-15.37, 6.04, 10.72], [-11.61, 1.94, 10.95], [-12.81, 0.22, 12.14], [-10.39, 3.68, 12.35], [-12.9, 5.61, 12.64], [-10.4, 0.65, 12.75], [-12.91, 2.56, 13.09], [-15.34, 6.03, 13.24], [-11.68, 4.28, 14.5], [-12.88, 0.2, 14.68], [-10.4, 2.16, 14.96], [-14.11, 4.67, 14.98], [-11.77, 6.65, 15.4], [-12.95, 2.53, 15.66], [-14.31, 0.59, 16.9], [-11.66, 4.34, 17.06], [-14.03, 6.02, 17.3], [-11.71, 0.92, 17.02], [-13.6, 2.63, 18.22], [-11.66, 6.63, 17.88], [-7.81, 7.14, 7.55], [-8.92, 3.02, 7.92], [-6.76, 5.01, 8.11], [-8.95, 0.11, 8.0], [-6.51, 1.86, 8.33], [-9.19, 5.42, 8.55], [-5.54, 3.69, 9.82], [-8.02, 7.13, 10.05], [-9.19, 1.49, 10.35], [-7.99, 4.08, 10.47], [-10.51, 6.04, 10.72], [-6.74, 1.94, 10.95], [-7.95, 0.22, 12.14], [-5.52, 3.68, 12.35], [-8.04, 5.61, 12.64], [-5.53, 0.65, 12.75], [-8.02, 2.6, 13.07], [-10.51, 6.04, 13.29], [-6.73, 4.32, 14.49], [-8.05, 0.29, 14.66], [-5.45, 2.25, 14.9], [-9.23, 4.68, 14.98], [-7.03, 6.67, 15.27], [-7.98, 2.62, 15.62], [-9.2, 0.94, 16.9], [-6.59, 4.23, 17.03], [-9.2, 6.13, 17.16], [-6.68, 1.25, 17.19], [-8.99, 3.37, 17.78], [-6.79, 6.63, 17.77], [-2.94, 7.14, 7.55], [-4.05, 3.02, 7.92], [-1.9, 5.01, 8.11], [-4.08, 0.11, 8.0], [-1.64, 1.86, 8.33], [-4.33, 5.42, 8.55], [-0.67, 3.69, 9.82], [-3.15, 7.13, 10.05], [-4.32, 1.49, 10.35], [-3.12, 4.08, 10.47], [-5.64, 6.04, 10.72], [-1.88, 1.94, 10.95], [-3.08, 0.22, 12.14], [-0.66, 3.68, 12.35], [-3.17, 5.61, 12.64], [-0.66, 0.65, 12.75], [-3.15, 2.58, 13.07], [-5.6, 6.03, 13.27], [-1.98, 4.31, 14.49], [-3.02, 0.22, 14.58], [-0.6, 2.35, 14.82], [-4.37, 4.9, 15.33], [-2.01, 6.59, 15.24], [-2.99, 2.5, 15.65], [-4.36, 0.71, 16.5], [-2.33, 4.46, 17.13], [-3.66, 7.13, 17.21], [-1.55, 1.7, 18.87], [-4.24, 2.67, 17.78], [-20.21, 6.29, 17.45], [-17.54, 7.14, 7.55], [-18.65, 3.02, 7.92], [-16.5, 5.01, 8.11], [-18.68, 0.11, 8.0], [-16.24, 1.86, 8.33], [-18.92, 5.42, 8.55], [-15.27, 3.69, 9.82], [-17.75, 7.13, 10.05], [-18.92, 1.49, 10.35], [-17.72, 4.08, 10.47], [-20.24, 6.04, 10.72], [-16.48, 1.94, 10.95], [-17.68, 0.22, 12.14], [-15.26, 3.68, 12.35], [-17.77, 5.61, 12.64], [-15.26, 0.65, 12.75], [-17.76, 2.6, 13.05], [-20.19, 6.0, 13.27], [-16.58, 4.31, 14.41], [-17.87, 0.35, 14.58], [-15.37, 2.06, 15.15], [-18.94, 5.01, 15.38], [-16.69, 6.69, 15.21], [-17.72, 2.58, 15.72], [-19.56, 0.92, 16.68], [-16.18, 4.42, 16.78], [-18.01, 5.84, 18.25], [-16.37, 2.2, 18.09], [-19.09, 3.22, 17.57], [-16.92, 0.25, 16.77], [-10.77, 2.95, 30.85], [-10.85, 0.85, 29.85], [-8.74, 2.71, 29.72], [-10.5, 4.86, 29.53], [-12.6, 3.01, 29.41], [-11.46, 6.69, 28.48], [-10.52, 2.27, 27.62], [-8.88, 4.5, 27.2], [-11.97, 4.89, 27.0], [-13.26, 2.55, 26.65], [-10.56, 3.48, 25.74], [-10.47, 1.11, 25.1], [-8.56, 3.12, 24.68], [-10.21, 5.46, 24.49], [-12.17, 3.41, 24.08], [-11.27, 7.2, 23.35], [-10.01, 1.87, 22.5], [-8.78, 4.54, 22.03], [-11.66, 5.32, 21.88], [-12.63, 2.54, 21.19], [-10.57, 3.5, 21.04], [-10.35, 0.11, 20.1], [-8.77, 2.37, 19.98], [-10.2, 5.09, 19.31], [-11.15, 2.52, 18.73], [-7.67, 7.48, 30.85], [-7.76, 5.38, 29.85], [-5.65, 7.24, 29.72], [-6.08, 1.84, 29.53], [-9.51, 7.54, 29.41], [-7.03, 3.67, 28.48], [-7.43, 6.8, 27.62], [-4.46, 1.48, 27.2], [-7.55, 1.87, 27.0], [-10.16, 7.08, 26.65], [-6.14, 0.46, 25.74], [-7.38, 5.64, 25.1], [-4.13, 0.1, 24.68], [-5.79, 2.44, 24.49], [-7.78, 0.42, 24.23], [-6.82, 4.25, 23.31], [-6.93, 6.54, 22.51], [-4.46, 1.59, 22.07], [-7.14, 2.23, 22.08], [-9.56, 7.18, 21.65], [-6.15, 0.47, 20.87], [-7.47, 4.8, 19.29], [-3.76, 0.43, 19.16], [-6.06, 2.39, 19.35], [-7.71, 0.05, 19.02], [-18.29, 1.44, 30.85], [-19.7, 6.89, 29.85], [-16.26, 1.19, 29.72], [-18.02, 3.35, 29.53], [-0.66, 1.5, 29.41], [-18.98, 5.18, 28.48], [-18.04, 0.76, 27.62], [-16.4, 2.99, 27.2], [-19.49, 3.38, 27.0], [-1.31, 1.04, 26.65], [-18.08, 1.97, 25.74], [-19.32, 7.15, 25.1], [-16.08, 1.61, 24.68], [-17.73, 3.95, 24.49], [-19.71, 1.89, 24.1], [-18.79, 5.75, 23.34], [-17.52, 0.35, 22.43], [-16.54, 2.99, 22.26], [-19.34, 3.93, 21.97], [-1.05, 1.35, 21.31], [-18.31, 2.04, 21.14], [-19.27, 6.35, 20.2], [-15.68, 0.27, 19.31], [-17.71, 3.72, 19.57], [-18.5, 1.09, 18.97], [-3.25, 4.46, 30.85], [-3.33, 2.36, 29.85], [-1.22, 4.22, 29.72], [-2.98, 6.37, 29.53], [-5.08, 4.52, 29.41], [-2.61, 0.65, 28.48], [-3.0, 3.78, 27.62], [-1.36, 6.01, 27.2], [-4.45, 6.4, 27.0], [-5.74, 4.06, 26.65], [-3.04, 4.99, 25.74], [-2.95, 2.62, 25.1], [-1.04, 4.63, 24.68], [-2.69, 6.97, 24.49], [-4.68, 4.95, 24.13], [-2.46, 1.25, 23.32], [-2.64, 3.62, 22.59], [-1.54, 6.18, 22.21], [-4.25, 6.92, 21.91], [-5.42, 4.38, 21.34], [-3.22, 5.14, 20.94], [-3.33, 3.0, 19.98], [-1.04, 4.21, 19.2], [-2.49, 6.75, 19.36], [-4.62, 5.08, 18.23], [-15.19, 5.97, 30.85], [-15.28, 3.87, 29.85], [-13.17, 5.73, 29.72], [-13.6, 0.33, 29.53], [-17.03, 6.03, 29.41], [-14.55, 2.16, 28.48], [-14.95, 5.29, 27.62], [-13.3, 7.52, 27.2], [-15.07, 0.36, 27.0], [-17.68, 5.57, 26.65], [-14.98, 6.5, 25.74], [-14.9, 4.13, 25.1], [-12.98, 6.14, 24.68], [-13.31, 0.93, 24.49], [-16.61, 6.46, 24.18], [-14.35, 2.7, 23.33], [-14.35, 4.76, 22.26], [-13.36, 7.53, 22.21], [-14.74, 0.83, 21.93], [-17.06, 5.66, 21.56], [-15.02, 6.55, 20.99], [-15.05, 2.97, 20.05], [-12.97, 4.84, 19.28], [-12.9, 0.3, 19.14], [-15.68, 5.4, 18.98]], "relaxed_positions_A": [[-12.68, 7.14, 7.55], [-13.79, 3.02, 7.92], [-11.63, 5.01, 8.11], [-13.82, 0.11, 8.0], [-11.38, 1.86, 8.33], [-14.06, 5.42, 8.55], [-10.4, 3.69, 9.82], [-12.89, 7.13, 10.05], [-14.05, 1.49, 10.35], [-12.86, 4.08, 10.47], [-15.37, 6.04, 10.72], [-11.61, 1.94, 10.95], [-12.81, 0.22, 12.14], [-10.39, 3.68, 12.35], [-12.9, 5.61, 12.64], [-10.4, 0.65, 12.75], [-12.91, 2.56, 13.08], [-15.33, 6.03, 13.23], [-11.68, 4.28, 14.49], [-12.83, 0.19, 14.7], [-10.4, 2.17, 14.97], [-14.1, 4.68, 15.0], [-11.75, 6.66, 15.41], [-12.95, 2.54, 15.65], [-14.28, 0.64, 16.9], [-11.64, 4.36, 17.05], [-14.02, 6.07, 17.27], [-11.67, 0.98, 17.06], [-13.6, 2.68, 18.22], [-11.62, 6.65, 17.9], [-7.81, 7.14, 7.55], [-8.92, 3.02, 7.92], [-6.76, 5.01, 8.11], [-8.95, 0.11, 8.0], [-6.51, 1.86, 8.33], [-9.19, 5.42, 8.55], [-5.54, 3.69, 9.82], [-8.02, 7.13, 10.05], [-9.19, 1.49, 10.35], [-7.99, 4.08, 10.47], [-10.51, 6.04, 10.72], [-6.74, 1.94, 10.95], [-7.95, 0.22, 12.14], [-5.52, 3.68, 12.35], [-8.04, 5.61, 12.64], [-5.53, 0.65, 12.75], [-8.03, 2.59, 13.07], [-10.49, 6.03, 13.29], [-6.73, 4.34, 14.48], [-7.99, 0.28, 14.68], [-5.49, 2.24, 14.92], [-9.22, 4.71, 15.04], [-6.98, 6.67, 15.32], [-7.97, 2.62, 15.61], [-9.15, 0.93, 16.9], [-6.57, 4.24, 17.04], [-9.14, 6.14, 17.22], [-6.65, 1.3, 17.23], [-8.99, 3.39, 17.77], [-6.74, 6.66, 17.81], [-2.94, 7.14, 7.55], [-4.05, 3.02, 7.92], [-1.9, 5.01, 8.11], [-4.08, 0.11, 8.0], [-1.64, 1.86, 8.33], [-4.33, 5.42, 8.55], [-0.67, 3.69, 9.82], [-3.15, 7.13, 10.05], [-4.32, 1.49, 10.35], [-3.12, 4.08, 10.47], [-5.64, 6.04, 10.72], [-1.88, 1.94, 10.95], [-3.08, 0.22, 12.14], [-0.66, 3.68, 12.35], [-3.17, 5.61, 12.64], [-0.66, 0.65, 12.75], [-3.15, 2.6, 13.06], [-5.6, 6.04, 13.28], [-1.95, 4.35, 14.48], [-2.99, 0.26, 14.59], [-0.66, 2.34, 14.84], [-4.36, 4.92, 15.34], [-1.99, 6.64, 15.23], [-3.08, 2.6, 15.6], [-4.32, 0.75, 16.52], [-2.3, 4.46, 17.14], [-3.63, 7.13, 17.25], [-1.49, 1.72, 18.92], [-4.19, 2.68, 17.83], [-20.23, 6.32, 17.48], [-17.54, 7.14, 7.55], [-18.65, 3.02, 7.92], [-16.5, 5.01, 8.11], [-18.68, 0.11, 8.0], [-16.24, 1.86, 8.33], [-18.92, 5.42, 8.55], [-15.27, 3.69, 9.82], [-17.75, 7.13, 10.05], [-18.92, 1.49, 10.35], [-17.72, 4.08, 10.47], [-20.24, 6.04, 10.72], [-16.48, 1.94, 10.95], [-17.68, 0.22, 12.14], [-15.26, 3.68, 12.35], [-17.77, 5.61, 12.64], [-15.26, 0.65, 12.75], [-17.76, 2.59, 13.05], [-20.17, 6.0, 13.27], [-16.58, 4.31, 14.39], [-17.78, 0.33, 14.58], [-15.38, 2.09, 15.18], [-18.93, 5.1, 15.46], [-16.64, 6.7, 15.22], [-17.74, 2.59, 15.68], [-19.47, 0.94, 16.65], [-16.28, 4.44, 16.77], [-18.06, 5.79, 18.37], [-16.33, 2.18, 18.07], [-19.03, 3.21, 17.59], [-16.89, 0.17, 16.8], [-10.78, 2.95, 30.9], [-10.87, 0.85, 29.9], [-8.76, 2.71, 29.77], [-10.52, 4.87, 29.58], [-12.62, 3.01, 29.46], [-11.47, 6.7, 28.53], [-10.54, 2.27, 27.67], [-8.89, 4.5, 27.25], [-11.98, 4.89, 27.04], [-13.27, 2.55, 26.7], [-10.57, 3.49, 25.79], [-10.48, 1.11, 25.15], [-8.57, 3.12, 24.73], [-10.22, 5.46, 24.54], [-12.16, 3.42, 24.09], [-11.27, 7.21, 23.41], [-10.01, 1.9, 22.57], [-8.8, 4.59, 22.08], [-11.65, 5.33, 21.9], [-12.61, 2.54, 21.21], [-10.56, 3.51, 21.1], [-10.35, 0.18, 20.1], [-8.77, 2.42, 19.99], [-10.18, 5.14, 19.36], [-11.17, 2.59, 18.76], [-7.68, 7.49, 30.9], [-7.77, 5.39, 29.9], [-5.66, 7.24, 29.77], [-6.09, 1.85, 29.58], [-9.52, 7.54, 29.46], [-7.05, 3.67, 28.53], [-7.44, 6.8, 27.67], [-4.47, 1.48, 27.25], [-7.56, 1.87, 27.04], [-10.17, 7.09, 26.7], [-6.15, 0.46, 25.79], [-7.39, 5.64, 25.15], [-4.14, 0.1, 24.73], [-5.8, 2.44, 24.54], [-7.77, 0.43, 24.25], [-6.83, 4.26, 23.36], [-6.94, 6.56, 22.57], [-4.46, 1.64, 22.13], [-7.16, 2.26, 22.12], [-9.57, 7.23, 21.69], [-6.14, 0.51, 20.91], [-7.46, 4.81, 19.29], [-3.71, 0.48, 19.19], [-6.03, 2.44, 19.39], [-7.66, 0.1, 19.06], [-18.3, 1.44, 30.9], [-19.71, 6.9, 29.9], [-16.28, 1.2, 29.77], [-18.04, 3.36, 29.58], [-0.67, 1.5, 29.46], [-18.99, 5.19, 28.53], [-18.06, 0.76, 27.67], [-16.41, 2.99, 27.25], [-19.5, 3.38, 27.04], [-1.33, 1.04, 26.7], [-18.09, 1.98, 25.79], [-19.33, 7.15, 25.15], [-16.09, 1.61, 24.73], [-17.74, 3.95, 24.54], [-19.71, 1.9, 24.14], [-18.79, 5.74, 23.39], [-17.46, 0.37, 22.51], [-16.53, 2.99, 22.29], [-19.33, 3.91, 22.0], [-1.08, 1.36, 21.37], [-18.34, 1.99, 21.19], [-19.27, 6.4, 20.3], [-15.64, 0.24, 19.29], [-17.66, 3.66, 19.63], [-18.45, 1.06, 18.96], [-3.26, 4.47, 30.9], [-3.35, 2.36, 29.9], [-1.24, 4.22, 29.77], [-3.0, 6.38, 29.58], [-5.1, 4.52, 29.46], [-2.62, 0.65, 28.53], [-3.02, 3.78, 27.67], [-1.37, 6.02, 27.25], [-4.46, 6.41, 27.04], [-5.75, 4.06, 26.7], [-3.05, 5.0, 25.79], [-2.96, 2.62, 25.15], [-1.05, 4.63, 24.73], [-2.7, 6.97, 24.54], [-4.67, 4.96, 24.14], [-2.47, 1.26, 23.38], [-2.61, 3.64, 22.64], [-1.54, 6.2, 22.26], [-4.28, 6.94, 21.94], [-5.43, 4.39, 21.39], [-3.25, 5.17, 21.01], [-3.26, 3.05, 20.02], [-0.97, 4.26, 19.18], [-2.48, 6.76, 19.42], [-4.61, 5.09, 18.28], [-15.2, 5.98, 30.9], [-15.29, 3.88, 29.9], [-13.18, 5.73, 29.77], [-13.61, 0.33, 29.58], [-17.04, 6.03, 29.46], [-14.57, 2.16, 28.53], [-14.96, 5.29, 27.67], [-13.32, 7.53, 27.25], [-15.08, 0.36, 27.04], [-17.69, 5.57, 26.7], [-15.0, 6.51, 25.79], [-14.91, 4.13, 25.15], [-12.99, 6.14, 24.73], [-13.32, 0.93, 24.54], [-16.61, 6.48, 24.2], [-14.37, 2.69, 23.4], [-14.31, 4.76, 22.34], [-13.35, 7.52, 22.23], [-14.69, 0.83, 21.98], [-17.06, 5.64, 21.6], [-15.03, 6.52, 21.01], [-15.02, 2.93, 20.07], [-12.95, 4.87, 19.27], [-12.88, 0.3, 19.15], [-15.67, 5.35, 18.95]], "largest_force_eV_per_A": 0.027}, "notes_on_the_results": {"warnings": ["The joined cell has rearranged, moving an atom of Cu in CuAl₂ by 2.3 Å and an atom of Pd in Pd₄S by 1.5 Å, and another search could end elsewhere.", "The crystals have begun to react or mix, and the values include that. These atoms have lost at least half of their shortest bonds to their own crystal, and are bonded to the other: 2 Pd of Pd₄S (from S to Al).", "In the joined cell, through much of the slab of Pd₄S, some distances between neighbours have changed by about 0.5 Å beyond any strain, so it may no longer have the structure that is named."]}, "run_times": ["structure search with the learned potential PET-MAD and D3 (245 atoms): 692 s on 16 vCPUs (AMD EPYC).", "r²SCAN+rVV10 relaxation of a slab in our DFT code, 5 runs (120 to 245 atoms): 154 to 1,825 s each on 16 vCPUs (Intel Xeon).", "r²SCAN+rVV10 single point of a slab in our DFT code, 5 runs (120 to 245 atoms): 108 to 972 s each on 16 vCPUs (Intel Xeon)."]}